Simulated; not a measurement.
{"material": "amorphous Al₇₈B₂₂ oxide", "family": "silicate glasses and oxynitrides", "design": {"base": "Al", "second": "B", "second_percent": 22, "third": null, "third_percent": 0, "fourth": null, "fourth_percent": 0, "nitrogen": 0}, "nominal_atomic_percent": {"Al": 31.2, "B": 8.8, "O": 60.0}, "method": "One cell of this glass, which learned potentials quenched from the melt and DFT then relaxed. One cell's values scatter about the glass's. Springs kept the hot anions from pairing. So fast a quench leaves more disorder than a real glass has, and the composition may really crystallise or unmix. VASP then calculated the cells in r²SCAN+rVV10 at one k-point, without spin. A cell counts as relaxed if no force is over 0.15 eV/Å. A learned potential proposes how the ions follow a strain or a field, and directions in which it slides are pinned. That can leave one cell's modulus a fifth too high. The moduli are Voigt's averages, an upper bound. Neighbours are counted within 1.32 times the cation's usual distance to its three nearest anions, and their means are over the cations. The mean bond length averages each kind of bond's median. The formation energy is from the elements' crystals and molecules, whose runs had their own cutoff and k-meshes, with no correction. The electrons' responses are plain r²SCAN's. The spectrum is of independent electrons on a finer mesh, with the empty bands raised by HSE06's shift. Tauc's line is fitted where α is 30,000 to 200,000 per cm, and no gap is given where it ends well below the cells' lowest transitions. The index is at 633 nm, from ε∞ in a finite field, with that spectrum's dispersion.", "check_against_measurements": {"summary": "Against measurements on dense films and bulk glasses of oxides and oxynitrides, this method's mean error, and its root-mean-square error in a change, were: density 1% low and 5% (45 cases); Young's modulus 18% low and 21% (29 cases); index 1% high and 3% (34 cases); dielectric constant κ 3% low and 37% (76 cases); Tauc gap 13% low and 23% (31 cases, and 1 with no value). Over amorphous materials of all sorts, they were 1% high and 2% for 50 bond lengths, and 1% high and 13% for 53 coordination numbers. No formation energy or thermal conductivity was compared.", "properties": {"density": {"bar": "met", "least_change_taken_as_resolved": "12%"}, "Young's modulus": {"bar": "missed, with an error in a change of 21% (23% among films), against a bar of 11% and 64% for predicting no change", "least_change_taken_as_resolved": "26%"}, "refractive index": {"bar": "missed, with an error in a change of 4.1% among films, against a bar of 3.5% and 19% for predicting no change", "least_change_taken_as_resolved": "7%"}, "dielectric constant κ": {"bar": "missed, with an error in a change of 37% (45% among films), against a bar of 15% and 90% for predicting no change", "least_change_taken_as_resolved": "45%"}, "Tauc gap": {"bar": "missed, with an error in a change of 23%, against a bar of 9% and 39% for predicting no change", "least_change_taken_as_resolved": "26%"}, "mean bond length": {"bar": "missed, with an error in a change of 2.7% among films, against a bar of 2% and 22% for predicting no change", "least_change_taken_as_resolved": "4%"}, "mean coordination number": {"bar": "missed, with an error in a change of 13% (15% among films), against a bar of 10% and 69% for predicting no change", "least_change_taken_as_resolved": "17%"}}}, "atoms_in_the_cell": {"Al": 31, "B": 9, "O": 60}, "density_g_per_cm3": 2.913, "youngs_modulus_gpa": 140.577, "mean_coordination": 4.45, "mean_bond_length_angstrom": 1.758, "formation_energy_ev_per_atom": -3.059, "static_dielectric_constant": 6.902, "refractive_index": 1.63, "tauc_gap_ev": 6.194, "bulk_modulus_gpa": 103.501, "shear_modulus_gpa": 55.188, "electronic_dielectric_constant": 2.622, "hse06_gap_between_levels_at_gamma_ev": 5.714, "failures": [], "structure_from_the_learned_potential": {"cubic_cell_side_angstrom": 10.264, "positions_angstrom": {"Al": [[3.889, 9.614, 5.065], [5.502, 9.522, 9.627], [0.572, 5.766, 3.58], [4.221, 0.527, 1.952], [7.098, 4.478, 9.616], [8.942, 8.527, 3.051], [9.565, 4.448, 5.546], [1.437, 9.212, 3.332], [5.421, 2.229, 0.151], [3.9, 1.538, 7.882], [0.941, 2.409, 8.924], [7.649, 0.867, 2.136], [2.531, 6.456, 6.557], [1.907, 0.926, 6.093], [2.155, 6.293, 1.589], [4.842, 4.897, 7.01], [5.047, 2.543, 5.68], [0.696, 8.282, 9.14], [6.152, 6.787, 1.042], [0.526, 0.605, 1.234], [2.55, 8.995, 0.937], [8.186, 8.57, 9.157], [2.434, 2.996, 1.298], [6.135, 8.739, 3.585], [2.913, 4.281, 4.252], [6.088, 7.099, 8.154], [8.215, 1.351, 9.646], [9.135, 6.093, 0.715], [7.575, 6.246, 3.463], [8.073, 8.512, 6.032], [3.307, 7.217, 8.938]], "B": [[5.758, 4.246, 4.375], [9.961, 0.328, 7.768], [4.893, 7.647, 5.853], [9.191, 2.169, 4.276], [0.211, 7.47, 5.371], [7.4, 0.921, 5.007], [4.229, 4.934, 0.361], [9.76, 4.634, 8.352], [1.203, 2.808, 4.051]], "O": [[9.074, 5.518, 4.206], [6.043, 4.137, 5.722], [5.152, 4.004, 0.032], [4.679, 9.916, 3.444], [7.461, 9.512, 2.674], [2.172, 1.58, 7.997], [9.642, 9.418, 8.403], [8.08, 10.186, 5.547], [8.987, 2.814, 5.418], [9.635, 1.499, 8.547], [6.061, 1.224, 1.509], [1.867, 7.698, 7.901], [7.325, 5.483, 0.803], [7.287, 10.128, 9.461], [2.404, 5.663, 3.239], [2.219, 7.361, 0.048], [0.816, 4.184, 4.529], [3.561, 5.8, 8.0], [2.007, 2.354, 5.137], [2.265, 7.989, 2.357], [4.288, 9.432, 0.715], [3.85, 2.033, 1.059], [4.597, 3.421, 4.102], [7.096, 2.681, 9.664], [8.964, 1.142, 0.975], [2.133, 9.851, 4.813], [4.524, 3.057, 7.302], [4.56, 6.267, 0.401], [0.338, 0.41, 6.634], [6.229, 5.342, 8.344], [1.071, 6.428, 5.546], [0.401, 5.759, 1.703], [9.698, 7.979, 6.278], [0.719, 4.049, 8.499], [5.941, 7.244, 2.702], [4.942, 0.96, 9.135], [2.146, 3.095, 2.983], [5.56, 8.756, 5.355], [7.706, 7.818, 4.426], [6.47, 4.871, 3.472], [6.639, 7.855, 9.965], [8.962, 4.812, 9.498], [1.17, 9.659, 10.238], [4.698, 8.282, 8.529], [8.524, 7.089, 2.128], [3.549, 7.82, 5.744], [2.281, 0.211, 2.101], [1.13, 2.179, 0.423], [0.186, 7.824, 3.991], [5.529, 6.634, 6.44], [8.026, 1.527, 3.776], [7.432, 8.087, 7.605], [0.072, 2.049, 3.569], [6.21, 1.35, 5.342], [10.171, 9.717, 2.512], [3.833, 0.725, 6.266], [3.4, 5.069, 5.746], [9.273, 4.988, 7.151], [9.483, 7.48, 9.843], [2.917, 4.661, 0.753]]}}, "structure_relaxed_by_dft": {"cubic_cell_side_angstrom": 10.258, "positions_angstrom": {"Al": [[3.888, 9.612, 5.059], [5.507, 9.516, 9.618], [0.573, 5.766, 3.58], [4.22, 0.536, 1.947], [7.088, 4.468, 9.618], [8.939, 8.523, 3.052], [9.56, 4.448, 5.544], [1.44, 9.205, 3.329], [5.42, 2.228, 0.151], [3.894, 1.53, 7.886], [0.935, 2.403, 8.92], [7.642, 0.875, 2.139], [2.531, 6.451, 6.556], [1.906, 0.923, 6.09], [2.153, 6.291, 1.585], [4.842, 4.889, 7.014], [5.018, 2.533, 5.682], [0.696, 8.273, 9.136], [6.147, 6.789, 1.039], [0.52, 0.606, 1.233], [2.549, 8.995, 0.935], [8.187, 8.566, 9.144], [2.428, 2.995, 1.293], [6.127, 8.739, 3.579], [2.914, 4.283, 4.248], [6.091, 7.088, 8.146], [8.212, 1.351, 9.637], [9.125, 6.087, 0.719], [7.574, 6.243, 3.464], [8.07, 8.516, 6.027], [3.307, 7.218, 8.938]], "B": [[5.755, 4.24, 4.372], [9.954, 0.331, 7.752], [4.89, 7.636, 5.847], [9.191, 2.161, 4.279], [0.219, 7.466, 5.373], [7.395, 0.933, 5.02], [4.227, 4.933, 0.36], [9.754, 4.634, 8.352], [1.213, 2.798, 4.047]], "O": [[9.067, 5.514, 4.205], [6.026, 4.129, 5.723], [5.157, 4.002, 0.038], [4.677, 9.919, 3.44], [7.457, 9.514, 2.68], [2.165, 1.566, 7.997], [9.642, 9.414, 8.395], [8.082, 10.19, 5.557], [8.993, 2.808, 5.427], [9.628, 1.504, 8.537], [6.051, 1.225, 1.514], [1.866, 7.692, 7.895], [7.313, 5.478, 0.806], [7.288, 10.121, 9.453], [2.407, 5.662, 3.234], [2.207, 7.361, 0.046], [0.815, 4.178, 4.523], [3.565, 5.801, 8.0], [2.025, 2.353, 5.135], [2.273, 7.984, 2.354], [4.288, 9.429, 0.712], [3.839, 2.032, 1.04], [4.588, 3.412, 4.095], [7.093, 2.679, 9.665], [8.957, 1.14, 0.975], [2.131, 9.843, 4.813], [4.511, 3.054, 7.312], [4.552, 6.273, 0.395], [0.33, 0.428, 6.612], [6.231, 5.334, 8.339], [1.067, 6.412, 5.551], [0.4, 5.752, 1.699], [9.694, 7.988, 6.267], [0.724, 4.046, 8.495], [5.933, 7.246, 2.696], [4.948, 0.954, 9.129], [2.15, 3.096, 2.976], [5.554, 8.753, 5.348], [7.703, 7.815, 4.426], [6.472, 4.869, 3.472], [6.64, 7.848, 9.954], [8.956, 4.808, 9.502], [1.164, 9.652, 10.236], [4.7, 8.276, 8.52], [8.521, 7.088, 2.128], [3.543, 7.815, 5.743], [2.279, 0.211, 2.1], [1.12, 2.18, 0.424], [0.193, 7.81, 3.982], [5.532, 6.624, 6.433], [8.018, 1.532, 3.776], [7.427, 8.083, 7.592], [0.08, 2.03, 3.57], [6.207, 1.364, 5.361], [10.166, 9.71, 2.514], [3.835, 0.731, 6.26], [3.402, 5.065, 5.745], [9.269, 4.993, 7.147], [9.475, 7.472, 9.833], [2.914, 4.658, 0.75]]}}, "run_times": ["melt and quench on the learned potential PET-MAD-S 1.6 (with VASP's single points, to correct its pressure), 5 runs (100 atoms): 4,988 to 9,045 s each on 4 vCPUs (AMD EPYC, Intel Xeon).", "r²SCAN+rVV10 relaxation in VASP, 6 runs (100 atoms): 160 to 607 s each on 16 vCPUs (AMD EPYC, Intel Xeon).", "r²SCAN response to a field in VASP, 4 runs (100 atoms): 339 to 872 s each on 16 vCPUs (AMD EPYC, Intel Xeon).", "r²SCAN+rVV10 force constants in VASP, 4 runs (100 atoms): 361 to 646 s each on 16 vCPUs (AMD EPYC, Intel Xeon).", "r²SCAN+rVV10 elastic constants in VASP, 6 runs (100 atoms): 499 to 1,619 s each on 16 vCPUs (AMD EPYC).", "HSE06 levels in VASP, 4 runs (100 atoms): 66 to 142 s each on 16 vCPUs (AMD EPYC, Intel Xeon).", "r²SCAN optical spectrum in VASP, 4 runs (100 atoms): 233 to 579 s each on 16 vCPUs (AMD EPYC, Intel Xeon).", "melt and quench on the learned potential PET-MAD-S 1.6 (100 atoms): 7,659 s on 4 vCPUs (AMD EPYC)."]}